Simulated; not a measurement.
{"formula": "TaZn8", "space_group": "I4/mmm", "property": "electric field gradients and quadrupole couplings", "method": {"name": "r²SCAN", "program": "dft", "known_error": "In our tests on 74 crystals, 83 quadrupole couplings of various elements lay typically 10% from the measured ones, and within 25% four times in five, though small ones can be far off."}, "notes": ["The gradients are for atoms at rest. Vzz is the tensor's principal value of largest size. A coupling is the size of eQVzz/h, for the isotope's tabulated quadrupole moment Q (Stone, IAEA, INDC(NDS)-0833, 2021). A site's number counts its element's sites in the structure's order.", "Spin–orbit coupling is left out, which can move the gradients at and beside Ta. In our tests it moved some heavy elements' by next to nothing, and Bi's in Bi₂Se₃ by over half."], "caution": "Some of these results are doubtful; see the notes after them.", "structure": {"cell": {"a": 8.197, "c": 3.861}, "sites": [["Ta", "2a", 0, 0, 0], ["Zn", "8h", 0.3266, 0.3266, 0], ["Zn", "8i", 0.3383, 0, 0]], "relaxed_in": "r²SCAN", "starting_structure": "a calculated one from the Alexandria database"}, "values": {"sites": {"Ta": {"Vzz_1e21_V_per_m2": -0.97, "asymmetry": 0.0, "isotope": "181Ta", "quadrupole_coupling_size_MHz": 74.7, "highest_NQR_line_MHz": 16.0}, "Zn1": {"Vzz_1e21_V_per_m2": 2.65, "asymmetry": 0.88, "Vzz_axis": "at right angles to c", "isotope": "67Zn", "quadrupole_coupling_size_MHz": 7.83, "highest_NQR_line_MHz": 2.11}, "Zn2": {"Vzz_1e21_V_per_m2": -2.95, "asymmetry": 0.23, "Vzz_axis": "at right angles to c (along its bonds to Ta and Zn)", "isotope": "67Zn", "quadrupole_coupling_size_MHz": 8.69, "highest_NQR_line_MHz": 2.58}}}, "ground_state": {"method": "r²SCAN", "program": "dft", "energy_above_hull_meV_per_atom": 89, "magnetic_order": "none"}, "notes_on_the_results": {"notes": ["At Ta, a coarser mesh of k-points may change the gradient by up to a quarter, or by 0.04 × 10²¹ V/m² where it is small.", "Where the asymmetry is near 1, Vzz's sign and axis say little."]}, "run_times": {"this_property": ["r²SCAN single point with electric field gradients (9 atoms, 3,000 k-points): 17 s on 16 vCPUs (AMD EPYC).", "r²SCAN single point with electric field gradients (9 atoms, 1,536 k-points): 27 s on 4 vCPUs (Intel Xeon).", "Together these used 6.3 vCPU-minutes."]}}